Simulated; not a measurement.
{"formula": "TlSbP2S6", "space_group": "P2_1", "property": "orbital make-up of the electronic states", "method": {"name": "r²SCAN+rVV10, with Löwdin's projections of the states", "program": "our DFT code", "known_error": "In our tests on 61 crystals, our DFT code and VASP agreed within 0.05 eV on a centre and 1 point on a share nine times in ten, but another choice of orbitals often changes a share by 10 to 60% of itself, and typically moves a centre by 0.1 eV, or by 0.3 for an early metal's d and 0.7 for a metal's p."}, "notes": ["Our DFT code projects the states on free atoms' orbitals, made orthogonal by Löwdin's method, and our own script averages over energy, so counts and shares are approximate.", "A shell's centre is the mean energy of the middle 80% of its filled states, over all its element's atoms, and its marks are the means around their 10% and 90% points. Its count includes its share of the bonds, so a formally empty shell has one too.", "Energies are from the valence-band top, and states are counted down to −17 eV. A shell may have gaps between its marks, so its centre is a mean and needn't be a level. Weight in a distant band can pull a mark far out, and the centre too.", "The shares of the highest filled and the lowest empty state are means over any states that are degenerate with them. Those within 0.3 eV can differ, since a flatter band nearby can outweigh that state.", "The rest of the states lies in shells that aren't named, such as most elements' outer s, or in no orbital, as between the atoms.", "These states are calculated without spin–orbit coupling, which would split Sb 5p and Tl 6p.", "The remaining notes are on the crystal's structure and ground state.", "The gap in r²SCAN+rVV10 is typically 20 to 30% too narrow, by our tests."], "values": {"filled_shells": {"Tl 6s": {"electrons_per_atom": 2.0, "centre_eV": -3.57, "lower_mark_eV": -5.5, "upper_mark_eV": -0.4}, "Tl 6p": {"electrons_per_atom": 0.9, "centre_eV": null, "lower_mark_eV": null, "upper_mark_eV": -1.0}, "Sb 5s": {"electrons_per_atom": 1.9, "centre_eV": -8.0, "lower_mark_eV": -12.1, "upper_mark_eV": -1.5}, "Sb 5p": {"electrons_per_atom": 2.3, "centre_eV": null, "lower_mark_eV": null, "upper_mark_eV": -1.6}, "P 3p": {"electrons_per_atom": 2.9, "centre_eV": null, "lower_mark_eV": null, "upper_mark_eV": -2.7}, "S 3p": {"electrons_per_atom": 4.5, "centre_eV": -2.51, "lower_mark_eV": -6.4, "upper_mark_eV": -0.6}}, "shares_within_0.3_eV_of_the_valence_band_top_percent": {"S 3p": 74, "Tl 6s": 14, "P 3p": 3, "Sb 5s": 2, "Sb 5p": 2, "Tl 6p": 1, "the rest": 4}, "shares_within_0.3_eV_of_the_conduction_band_bottom_percent": {"Sb 5p": 44, "S 3p": 26, "P 3p": 8, "Tl 6p": 5, "the rest": 16}, "shares_of_the_highest_filled_state_percent": {"S 3p": 74, "Tl 6s": 20, "P 3p": 1, "the rest": 4}, "shares_of_the_lowest_empty_state_percent": {"Sb 5p": 41, "S 3p": 23, "P 3p": 11, "Tl 6p": 6, "the rest": 18}}, "structure": {"cell": {"a": 6.592, "b": 7.667, "c": 9.597, "beta": 91.13}, "sites": [["Tl", "2a", 0.1898, 0, 0.006], ["Sb", "2a", 0.3159, 0.7119, 0.4834], ["P", "2a", 0.1939, 0.2917, 0.3259], ["P", "2a", 0.3002, 0.5106, 0.1916], ["S", "2a", 0.0707, 0.7062, 0.7529], ["S", "2a", 0.0897, 0.6964, 0.2291], ["S", "2a", 0.1683, 0.4069, 0.5206], ["S", "2a", 0.3309, 0.4247, 0.0003], ["S", "2a", 0.4123, 0.1014, 0.3245], ["S", "2a", 0.441, 0.0863, 0.6991]], "relaxed_in": "r²SCAN+rVV10", "starting_structure": "a calculated one from the Materials Project"}, "ground_state": {"method": "r²SCAN+rVV10", "program": "our DFT code", "energy_above_hull_meV_per_atom": 0, "magnetic_order": "none"}, "notes_on_the_results": {"notes": ["Part of Tl 6p lies far down, among the s bands, which pull its lower mark down to −14.0 eV, and can pull its centre too, which comes out at −4.13 eV, so neither is given as a value.", "Part of Sb 5p lies far down, among the s bands, which pull its lower mark down to −11.3 eV, and can pull its centre too, which comes out at −4.16 eV, so neither is given as a value.", "Part of P 3p lies far down, among the s bands, which pull its lower mark down to −13.3 eV, and can pull its centre too, which comes out at −7.16 eV, so neither is given as a value."]}, "run_times": {"this_property": ["Our DFT code, r²SCAN+rVV10 single point with density of states (20 atoms, 48 k-points, 432-point k-mesh for the density of states): 76 s on 16 vCPUs (AMD EPYC)."]}}